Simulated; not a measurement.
{"formula": "Fe3Co2", "space_group": "P4/mmm", "property": "orbital make-up of the electronic states", "method": {"name": "r²SCAN, with Löwdin's projections of the states", "program": "our DFT code", "known_error": "In our tests on 61 crystals, our DFT code and VASP agreed within 0.05 eV on a centre and 1 point on a share nine times in ten, but another choice of orbitals often changes a share by 10 to 60% of itself, and typically moves a centre by 0.1 eV, or by 0.3 for an early metal's d and 0.7 for a metal's p."}, "notes": ["Our DFT code projects the states on free atoms' orbitals, made orthogonal by Löwdin's method, and our own script averages over energy, so counts and shares are approximate.", "A shell's centre is the mean energy of the middle 80% of its filled states, over all its element's atoms, and its marks are the means around their 10% and 90% points. Its count includes its share of the bonds, so a formally empty shell has one too.", "Energies are from the Fermi level, and states are counted down to −12 eV. A shell may have gaps between its marks, so its centre is a mean and needn't be a level. Weight in a distant band can pull a mark far out, and the centre too.", "Densities of states are of both spins, and are converged to about 5%, except beside narrow peaks and in dips. Those at the Fermi level are averaged over about 0.1 eV, so beside a steep edge they take in its tail.", "The rest of the states lies in shells that aren't named, such as most elements' outer s, or in no orbital, as between the atoms. Most metals' empty p shells aren't projected on, so their neighbours' counts and shares take in part of that weight.", "The remaining notes are on the crystal's structure and ground state.", "r²SCAN puts the magnetic metals Cr, Fe and Co too low in energy beside many of their compounds, so one that has been made can seem unstable, most of all where that element is among its competing phases.", "r²SCAN can give a metal moments that are too large, or that the real one lacks, and can choose the wrong order."], "caution": "The crystal's structure or ground state is in some doubt; see the notes after the results.", "values": {"filled_shells": {"Fe 3d": {"electrons_per_atom": 6.7, "centre_eV": -3.11, "lower_mark_eV": -5.2, "upper_mark_eV": -1.3}, "Co 3d": {"electrons_per_atom": 7.8, "centre_eV": -2.87, "lower_mark_eV": -5.0, "upper_mark_eV": -1.4}}, "states_at_the_fermi_level_per_eV_per_atom": 0.34, "mean_states_per_eV_per_atom_in_ranges_from_the_fermi_level": {"−1.5 to 0 eV": 0.67, "−0.3 to 0 eV": 0.28, "0 to 0.3 eV": 0.37, "0 to 1.5 eV": 0.89}, "shares_at_the_fermi_level_percent": {"Fe 3d": 59, "Co 3d": 16, "the rest": 25}, "states_at_the_fermi_level_per_eV_per_atom_of_its_element": {"Fe 3d": 0.34, "Co 3d": 0.14}}, "structure": {"cell": {"a": 2.836, "c": 14.26}, "sites": [["Fe", "1a", 0, 0, 0], ["Fe", "1d", 0.5, 0.5, 0.5], ["Fe", "2g", 0, 0, 0.1996], ["Fe", "2g", 0, 0, 0.398], ["Co", "2h", 0.5, 0.5, 0.0994], ["Co", "2h", 0.5, 0.5, 0.2979]], "relaxed_in": "r²SCAN", "starting_structure": "a guess, made by putting other elements into another crystal's structure, and relaxing or resizing it with learned potentials"}, "ground_state": {"method": "r²SCAN", "program": "our DFT code", "energy_above_hull_meV_per_atom": 4, "magnetic_order": "ferromagnetic"}, "notes_on_the_results": {"notes": ["Within 1.5 eV of the Fermi level the density of states, per eV and atom and averaged over about 0.1 eV, is highest (1.76) at the upper end of that range. Within 1.5 eV of the Fermi level it is lowest (0.27) at −0.25 eV.", "The remaining notes are on the crystal's structure and ground state.", "The crystal's relaxation moved far from the starting structure."]}, "run_times": {"this_property": ["Our DFT code, r²SCAN single point with density of states (10 atoms, 432 k-points, 2,645-point k-mesh for the density of states, spin-polarised): 49 s on 16 vCPUs (AMD EPYC)."]}}